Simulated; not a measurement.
{"formula": "YAu2Al4", "space_group": "Pnma", "property": "plasma frequency and Fermi velocity", "method": {"name": "r²SCAN", "program": "The DFT code and BoltzTraP2 26.3.1", "known_error": "In our tests on 28 metals, its plasma frequencies missed the measured ones by 13% in the median and were mostly too high, most of all in the magnets Fe and FeSn, at 1.7 and 2.6 times the measured."}, "notes": ["BoltzTraP2 interpolated the bands from 1341 irreducible k-points. The sums over the Fermi surface are at 300 K, without spin–orbit coupling. The plasma frequency is Drude's, unscreened. All electrons are taken to have one mean free path λ, which isn't calculated. Correlations that make electrons heavier are left out."], "values": {"plasma_frequency_eV": 3.34, "rms_fermi_velocity_1e5_m_per_s": 5.79, "resistivity_times_mean_free_path_1e-16_ohm_m2": 27.0, "lowest_plasma_frequency_eV": 1.97, "highest_plasma_frequency_eV": 4.74, "resistivity_times_mean_free_path_along_best_axis_1e-16_ohm_m2": 13.6, "resistivity_times_mean_free_path_along_worst_axis_1e-16_ohm_m2": 71.7}, "structure": {"cell": {"a": 17.16, "b": 4.304, "c": 6.889}, "sites": [["Y", "4c", 0.1408, 0.25, 0.0152], ["Au", "4c", 0.2161, 0.25, 0.5385], ["Au", "4c", 0.4642, 0.25, 0.7488], ["Al", "4c", 0.0659, 0.25, 0.4731], ["Al", "4c", 0.3088, 0.25, 0.2357], ["Al", "4c", 0.3163, 0.25, 0.8322], ["Al", "4c", 0.4652, 0.25, 0.3602]], "relaxed_in": "r²SCAN", "starting_structure": "a calculated one from the Alexandria database"}, "ground_state": {"method": "r²SCAN", "program": "dft", "energy_above_hull_meV_per_atom": 14, "magnetic_order": "none"}, "notes_on_the_results": {"notes": ["The plasma frequency is 4.74 eV along b, 2.69 along c and 1.97 along a, with a root mean square of 3.34. On their own k-mesh, these sums have 0.23 states per eV and atom at the Fermi level.", "The resistivity times λ is 13.6 × 10⁻¹⁶ Ω m² along b, 42.0 along c and 71.7 along a, with a harmonic mean of 27.0."]}, "run_times": {"this_property": ["r²SCAN single point with band energies, 10 runs (28 atoms, 100 k-points): from 27 s (bands at 36 k-points) to 2.4 min (bands at 320 k-points) on 16 vCPUs (Intel Xeon), summing to 14 min.", "BoltzTraP2, band interpolation and Boltzmann transport, 5 runs (28 atoms, 10 bands): from 2 s (36 irreducible k-points) to 10 s (1,341 irreducible k-points) on 4 vCPUs (AMD EPYC), summing to 22 s.", "Together these used 3.9 vCPU-hours."]}}